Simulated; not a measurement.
{"title": "On ScF₃(100) at its fivefold site, one Sc atom takes 1 py", "sort": "ligand addition", "process": "A model of a step in thermal atomic layer etching. Materials and reagents are varied systematically, so this pair needn't be a known or workable etch.", "surface": "ScF₃(100) at its fivefold site. The reacting atom is one of the top Sc atoms, chosen for its low coordination. It starts with 5 F as neighbours, of which no F is terminal.", "notation": "Each energy is that of its equation's right side less the left, so it's negative where energy is released. What isn't in square brackets is a gas. py is pyridine.", "series": [{"series": "On fluorides and fluorinated surfaces, a metal atom takes 1 py", "what_changes": "the surface", "here": "ScF₃(100) at its fivefold site"}, {"series": "On ScF₃(100) at its fivefold site, one Sc atom takes 1 of a neutral base", "what_changes": "the ligand", "here": "py"}, {"series": "On ScF₃(100) at its fivefold site, one Sc atom takes one py after another", "what_changes": "their number", "here": 1}], "method": {"slab": "The slab was cut from the crystal, at r²SCAN+rVV10's lattice, as a stoichiometric and nonpolar one whose ending the learned potential PET-MAD chose. Both its sides were relaxed in r²SCAN+rVV10 before its lowest atoms were held. For this record DFT relaxed all but the 35 held atoms of the slab's 120 (Sc₃₀F₉₀), in a periodic cell of 12.72 by 12.72 Å at 90° (1.62 nm²) that is 32.5 Å high.", "dft": "Plane-wave PAW DFT in our DFT code, with a cutoff of 570 eV (around which the plane waves fade out), the Γ point alone, Gaussian smearing of 0.02 eV and a dipole correction. Each gas is one molecule in a box, at the same cutoff. Structures were converged on r²SCAN+rVV10's own forces, to 0.03 eV/Å unless a doubt says otherwise, by our optimiser, in which a learned potential only chooses the next point. Each energy is then a single point with a search for lower electronic states, magnetic ones included. The values in HSE06-D3(BJ), rev-vdW-DF2, RPBE and ωB97M-V are such single points on r²SCAN+rVV10's structures, and not those methods' own minima or saddles. RPBE has no dispersion term, so can put a state that dispersion binds, as it does a large adsorbed molecule, far too high.", "search": "Each changed surface was searched with the potential PET-MAD-S 1.6, learned from r²SCAN without spin, with D3(BJ) added, in 144 to 528 relaxations from random starts, short hot dynamics, ligands placed anew and hops of anions. Only forms in which every ligand is whole and bonded to the reacting atom, and no other metal atom has moved by over 1.6 Å, were counted. Those counts include a deeper search, from new starts and with more moves of anions, for the surface without its Sc atom and 3 F. The vacancy was also searched without the limit on moves. More starts were then made from these states' forms and their relatives' (with other ligands, or more or fewer, on this slab or a like one), and most were first relaxed and ranked with a second learned potential. Such a start led DFT to the given form of [the surface without its Sc atom and 3 F] and [the surface without its Sc atom and 3 F, with its other metal atoms free to change sites]. This record's counts and times leave out that ranking, and the starts that weren't kept. Molecules' shapes and spins were searched with the learned potential OrbMol-v2. DFT relaxed the lowest one or few of each, and its own lowest is given. A lower form may exist.", "crystal": "The bulk crystal is ScF₃ in the space group Pm-3m, relaxed in r²SCAN+rVV10, with a 5×5×5 mesh of k-points."}, "known_errors": ["This sort of step hasn't been checked against measurements on surfaces.", "A search with twice the effort and another seed led DFT to a form of one of the changed surfaces over 0.1 eV lower in 11 of 46 repeated cases (by up to 1.33 eV). Those repeats were made without any deeper search. On halides, slabs with 1.5 to 2.1 times the atoms changed 12 cases' energies by 0.076 eV on average (2.1% of their mean size), and by at most 0.22. VASP, on the same structures and where it found the same total moments, changed 26 cases' energies by 0.035 eV on average (1.3% of their mean size), and by at most 0.18. A finer k-mesh changed 24 cases' energies by 0.007 eV on average (0.2% of their mean size), and by at most 0.08.", "With two or more ligands on the atom, one search alone can miss a far lower form. ", "Molecules and crystals passed our check of the changes between like cases, against measured or tabulated enthalpies, which include the vibrations that these energies lack. r²SCAN+rVV10's mean errors, with their shares of the enthalpies' mean size, were 0.17 eV (5%) for 19 sublimations of halides, 0.10 eV (9%) for 13 gaseous dimers and adducts, 0.31 eV (33%) for 9 gas reactions that each exchange two to four F for Cl (half of it from InF₃ alone) and 0.33 eV (35%) for 4 reactions that form gaseous acetylacetonates. In the first two groups its values mostly lie above the enthalpies. On r²SCAN+rVV10's structures the four shares were 4, 8, 50 and 52% in HSE06-D3(BJ); 11, 10, 39 and 46% in rev-vdW-DF2; 43, 42, 41 and 53% in RPBE; 4, 5, 35 and 24% in ωB97M-V.", "Energies are electronic ones, extrapolated to no smearing, with no zero-point, thermal or entropy terms and no spin–orbit coupling. They hold for this slab and coverage, and the slab's size wasn't varied for this case.", "These are differences between minima. No barrier was calculated, nor any decomposition of the ligands, and each gas is the one written molecule, though some would condense or form larger ones."], "doubts": ["Some of these results are doubtful; see the notes after them."], "values": [{"quantity": "energy to take up the last ligand", "definition": "[the starting surface] + pyridine → [the surface with 1 py on its Sc atom]", "eV": {"r²SCAN+rVV10": -1.84, "HSE06-D3(BJ)": -1.81, "rev-vdW-DF2": -1.65, "RPBE": -0.93, "ωB97M-V": -1.85}, "agreement": "The 4 methods with dispersion agree on the sign, and span 0.20 eV, or 11% of r²SCAN+rVV10's value. RPBE, without dispersion, has the same sign as r²SCAN+rVV10."}, {"quantity": "energy for the atom to leave with its ligands", "definition": "[the surface with 1 py on its Sc atom] → [the surface without its Sc atom and 3 F] + ScF₃(py)", "eV": {"r²SCAN+rVV10": 5.27, "HSE06-D3(BJ)": 5.75, "rev-vdW-DF2": 4.9, "RPBE": 4.25, "ωB97M-V": 5.35}, "agreement": "The 4 methods with dispersion agree on the sign, and span 0.85 eV, or 16% of r²SCAN+rVV10's value. RPBE, without dispersion, has the same sign as r²SCAN+rVV10."}, {"quantity": "energy for the atom to leave as its plain halide", "definition": "[the starting surface] → [the surface without its Sc atom and 3 F] + ScF₃", "eV": {"r²SCAN+rVV10": 5.04, "HSE06-D3(BJ)": 5.53, "rev-vdW-DF2": 4.78, "RPBE": 4.57, "ωB97M-V": 5.09}, "agreement": "The 4 methods with dispersion agree on the sign, and span 0.75 eV, or 15% of r²SCAN+rVV10's value. RPBE, without dispersion, has the same sign as r²SCAN+rVV10."}, {"quantity": "energy of the whole removal from this site", "definition": "[the starting surface] + pyridine → [the surface without its Sc atom and 3 F] + ScF₃(py)", "eV": {"r²SCAN+rVV10": 3.43, "HSE06-D3(BJ)": 3.94, "rev-vdW-DF2": 3.25, "RPBE": 3.32, "ωB97M-V": 3.5}, "agreement": "The 4 methods with dispersion agree on the sign, and span 0.69 eV, or 20% of r²SCAN+rVV10's value. RPBE, without dispersion, has the same sign as r²SCAN+rVV10."}, {"quantity": "energy of the vacancy's healing", "definition": "[the surface without its Sc atom and 3 F] → [the surface without its Sc atom and 3 F, with its other metal atoms free to change sites]", "eV": {"r²SCAN+rVV10": -0.47, "HSE06-D3(BJ)": -0.46, "rev-vdW-DF2": -0.44, "ωB97M-V": -0.5}}, {"quantity": "energy of the whole removal from the bulk crystal", "definition": "[one Sc atom's share of the bulk crystal] + pyridine → ScF₃(py)", "eV": {"r²SCAN+rVV10": 2.15, "HSE06-D3(BJ)": 2.11, "rev-vdW-DF2": 1.73, "RPBE": 1.23, "ωB97M-V": 2.19}, "agreement": "The 4 methods with dispersion agree on the sign, and span 0.46 eV, or 21% of r²SCAN+rVV10's value. RPBE, without dispersion, has the same sign as r²SCAN+rVV10."}], "notes": ["The energies of leaving and removal are to the vacancy at the atom's own site. Adding the energy of healing gives them once its neighbours have moved. The healed form includes a wider rearrangement of the slab."], "states": {"about": "All of these are r²SCAN+rVV10's, unless a key names another method. An atom's number is its place in the cell, and a bonded neighbour is any atom within about 1.3 times the sum of the covalent radii. A slab's gap and edges are those of the whole thin slab at its k-points, surface states and underside included, so they aren't the material's own. Where a molecule has no bound empty level, its LUMO is a state of its box. The dipole is the whole cell's, and is positive where its positive end is on top. Numbers differ from state to state. Positions are those of the reacting atom, its ligands and their bonded neighbours, or of the atoms around a vacancy, with the vacuum along +z.", "each": [{"state": "the starting surface", "formula": "Sc₃₀F₉₀", "bonded_neighbours_Å": {"Sc23": "F70 1.92, F97 1.98, F98 1.99, F99 1.99, F92 1.99"}, "bonds_that_tie_it_to_the_surface_Å": {"Sc23": [1.92, 1.98, 1.99, 1.99, 1.99]}, "bader_charges_e": {"Sc23": 2.27}, "gap_eV": {"r²SCAN+rVV10": 5.96, "HSE06-D3(BJ)": 7.66}, "band_edges_from_the_vacuum_eV": {"r²SCAN+rVV10": {"highest_filled": -10.08, "lowest_empty": -4.12}, "HSE06-D3(BJ)": {"highest_filled": -11.18, "lowest_empty": -3.52}}, "dipole_e_Å": 0.01, "positions_Å": "Sc23 8.91 1.27 15.91; F70 8.82 1.41 13.99; F92 10.78 0.63 16.08; F97 9.55 3.12 16.28; F98 7.06 1.87 16.30; F99 8.31 -0.61 16.11"}, {"state": "the surface with 1 py on its Sc atom", "formula": "Sc₃₀C₅H₅NF₉₀", "other_starts_relaxed_by_dft_lie_higher_by_eV": [0.1], "bonded_neighbours_Å": {"Sc23": "F70 2.00, F98 2.01, F99 2.01, F97 2.01, F92 2.01, N121 2.25"}, "bonds_that_tie_it_to_the_surface_Å": {"Sc23": [2.0, 2.01, 2.01, 2.01, 2.01]}, "ligands'_bonds_to_metal_atoms_Å": ["py: N121–Sc23 2.25"], "rise_from_its_starting_place_Å": 0.08, "bader_charges_e": {"Sc23": 2.26, "N121": -1.37, "sum over the ligands": 0.13}, "gap_eV": {"r²SCAN+rVV10": 4.25, "HSE06-D3(BJ)": 5.29}, "band_edges_from_the_vacuum_eV": {"r²SCAN+rVV10": {"highest_filled": -7.33, "lowest_empty": -3.07}, "HSE06-D3(BJ)": {"highest_filled": -7.75, "lowest_empty": -2.46}}, "dipole_e_Å": 0.94, "positions_Å": "Sc23 8.91 1.25 15.99; F70 8.85 1.36 13.99; F92 10.81 0.59 15.99; F97 9.54 3.16 16.09; F98 7.00 1.89 16.10; F99 8.29 -0.66 15.98; N121 8.93 1.21 18.23; C122 9.46 0.18 18.91; C123 9.49 0.15 20.29; C124 8.96 1.22 21.00; C125 8.41 2.29 20.30; C126 8.42 2.25 18.92; H127 9.86 -0.63 18.32; H128 9.93 -0.70 20.79; H129 8.98 1.22 22.08; H130 7.99 3.14 20.81; H131 8.00 3.06 18.34"}, {"state": "pyridine", "formula": "C₅H₅N", "bader_charges_e": {"N1": -1.24}}, {"state": "the surface without its Sc atom and 3 F", "formula": "Sc₂₉F₈₇", "other_starts_relaxed_by_dft_lie_higher_by_eV": [0.4, 0.5, 0.62, 0.79], "bonded_neighbours_Å": {"Sc13": "F39 1.91, F69 2.00, F68 2.00, F70 2.00, F61 2.01", "Sc25": "F100 1.99, F109 2.03, F77 2.04, F90 2.04, F99 2.08, F101 2.21", "Sc23": "F97 2.00, F108 2.01, F95 2.02, F71 2.03, F92 2.11, F96 2.16", "Sc24": "F74 1.98, F98 2.00, F94 2.00, F108 2.13, F97 2.13, F99 2.14", "Sc28": "F86 2.00, F105 2.01, F106 2.03, F89 2.04, F109 2.11, F100 2.14", "F95": "Sc23 2.02, Sc22 2.11", "F90": "Sc25 2.04, Sc29 2.09"}, "gap_eV": {"r²SCAN+rVV10": 5.6, "HSE06-D3(BJ)": 7.32}, "dipole_e_Å": 0.18, "positions_Å": "Sc13 8.92 1.25 11.89; Sc23 7.74 -3.77 15.88; Sc24 6.18 -6.68 15.83; Sc25 3.96 2.60 15.89; Sc28 1.01 4.07 15.81; F90 2.55 1.25 15.30; F95 9.05 -5.18 15.27"}, {"state": "ScF₃(py)", "formula": "ScC₅H₅NF₃", "bonded_neighbours_Å": {"Sc1": "F2 1.86, F3 1.86, F4 1.87, N5 2.25"}, "bader_charges_e": {"Sc1": 2.13, "F2": -0.74, "F3": -0.74, "F4": -0.75, "N5": -1.36}, "homo_lumo_gap_eV": {"r²SCAN+rVV10": 4.94, "HSE06-D3(BJ)": 5.74}, "positions_Å": "Sc1 8.54 7.36 10.15; F2 9.53 6.38 8.92; F3 6.78 6.79 10.39; F4 9.45 8.16 11.57; N5 8.17 9.30 9.06; C6 8.76 10.43 9.48; C7 8.57 11.64 8.85; C8 7.74 11.69 7.74; C9 7.12 10.53 7.30; C10 7.36 9.35 7.99; H11 9.39 10.33 10.36; H12 9.06 12.53 9.22; H13 7.57 12.63 7.22; H14 6.47 10.52 6.44; H15 6.90 8.42 7.69"}, {"state": "ScF₃", "formula": "ScF₃", "bonded_neighbours_Å": {"Sc1": "F3 1.84, F4 1.84, F2 1.84"}, "bader_charges_e": {"Sc1": 2.16, "F4": -0.72}}, {"state": "the surface without its Sc atom and 3 F, with its other metal atoms free to change sites", "formula": "Sc₂₉F₈₇", "other_starts_relaxed_by_dft_lie_higher_by_eV": [0.77, 0.79, 0.99, 1.0, 1.0, 1.1, 1.26], "bonded_neighbours_Å": {"Sc29": "F69 1.92, F96 1.96, F97 2.02, F91 2.02, F95 2.12", "F95": "Sc22 2.11, Sc29 2.12", "F69": "Sc29 1.92, Sc13 2.10", "F97": "Sc29 2.02, Sc23 2.17", "F96": "Sc29 1.96, Sc25 2.12", "F91": "Sc29 2.02, Sc26 2.12", "Sc26": "F81 1.95, F103 2.03, F104 2.04, F98 2.08, F109 2.09, F91 2.12", "Sc21": "F63 1.96, F105 2.04, F93 2.07, F107 2.10, F108 2.10, F92 2.10"}, "gap_eV": {"r²SCAN+rVV10": 5.53, "HSE06-D3(BJ)": 7.13}, "dipole_e_Å": 1.14}]}, "notes_on_the_results": {"doubts": ["In the surface without its Sc atom and 3 F, 3 atoms that lay over 6 Å from the site have moved by over 0.9 Å, so its energy includes a wider rearrangement, and may depend on the cell.", "Against the bulk crystal the vacancy costs 1.28 eV in r²SCAN+rVV10 but 1.83 in HSE06-D3(BJ), so its form may be peculiar to the former."]}, "run_times": ["r²SCAN+rVV10 relaxation in our DFT code, with the learned potential PET-MAD choosing the steps, 17 runs (116 to 131 atoms): 44 to 279 s each on 16 vCPUs (AMD EPYC, AMD EPYC 9755, Intel Xeon).", "r²SCAN+rVV10 single point in our DFT code, with a search for lower electronic states, 17 runs (116 to 131 atoms): 87 to 869 s each on 16 vCPUs (AMD EPYC, AMD EPYC 9755, Intel Xeon).", "search for low forms with the learned potential PET-MAD and D3(BJ), 3 runs (116 to 131 atoms): 1,313 to 2,608 s each on 16 vCPUs (Intel Xeon).", "search for low forms with the learned potential PET-MAD and D3(BJ), 3 runs (116 to 120 atoms): 1,536 to 3,007 s each on 32 vCPUs (AMD EPYC).", "rev-vdW-DF2 single point in our DFT code, with a search for lower electronic states, 4 runs (116 to 131 atoms): 55 to 358 s each on 16 vCPUs (AMD EPYC, AMD EPYC 9755, Intel Xeon).", "RPBE single point in our DFT code, with a search for lower electronic states, 4 runs (116 to 131 atoms): 38 to 274 s each on 16 vCPUs (AMD EPYC, AMD EPYC 9755, Intel Xeon).", "HSE06-D3(BJ) single point in our DFT code, with a search for lower electronic states, 4 runs (116 to 131 atoms): 18 to 24 s each on one H100.", "ωB97M-V single point in our DFT code, with a search for lower electronic states (120 atoms): 54 s on one H200.", "ωB97M-V single point in our DFT code, with a search for lower electronic states, 3 runs (116 to 131 atoms): 52 to 69 s each on one H100.", "search for a molecule's low forms with the learned potential OrbMol-v2, 3 runs (4 to 15 atoms): 13 to 45 s each on 8 vCPUs (AMD EPYC, Intel Xeon).", "r²SCAN+rVV10 relaxation of a molecule in our DFT code, with the learned potential OrbMol-v2 choosing the steps, 3 runs (4 to 15 atoms): 16 to 208 s each on 16 vCPUs (AMD EPYC).", "r²SCAN+rVV10 single point of a molecule in our DFT code, with a search for lower electronic states, 2 runs (4 to 11 atoms): 37 to 74 s each on 8 vCPUs (AMD EPYC).", "rev-vdW-DF2 single point of a molecule in our DFT code, with a search for lower electronic states, 2 runs (4 to 11 atoms): 20 to 30 s each on 8 vCPUs (AMD EPYC).", "RPBE single point of a molecule in our DFT code, with a search for lower electronic states, 2 runs (4 to 11 atoms): 9 to 16 s each on 8 vCPUs (AMD EPYC).", "HSE06-D3(BJ) single point of a molecule in our DFT code, with a search for lower electronic states, 2 runs (4 to 11 atoms): 24 to 37 s each on 8 vCPUs (AMD EPYC).", "ωB97M-V single point of a molecule in our DFT code, with a search for lower electronic states, 2 runs (4 to 11 atoms): 60 to 92 s each on 8 vCPUs (AMD EPYC).", "r²SCAN+rVV10 single point of a molecule in our DFT code, with a search for lower electronic states (15 atoms): 105 s on 16 vCPUs (Intel Xeon).", "rev-vdW-DF2 single point of a molecule in our DFT code, with a search for lower electronic states (15 atoms): 72 s on 16 vCPUs (Intel Xeon).", "RPBE single point of a molecule in our DFT code, with a search for lower electronic states (15 atoms): 21 s on 16 vCPUs (AMD EPYC).", "HSE06-D3(BJ) single point of a molecule in our DFT code, with a search for lower electronic states (15 atoms): 40 s on 16 vCPUs (AMD EPYC).", "ωB97M-V single point of a molecule in our DFT code, with a search for lower electronic states (15 atoms): 202 s on 16 vCPUs (AMD EPYC).", "r²SCAN+rVV10 single point of the bulk crystal in our DFT code, with a search for lower electronic states (4 atoms): 5 s on 16 vCPUs (AMD EPYC).", "rev-vdW-DF2 single point of the bulk crystal in our DFT code, with a search for lower electronic states (4 atoms): 4 s on 16 vCPUs (AMD EPYC).", "RPBE single point of the bulk crystal in our DFT code, with a search for lower electronic states (4 atoms): 5 s on 16 vCPUs (AMD EPYC).", "HSE06-D3(BJ) single point of the bulk crystal in our DFT code, with a search for lower electronic states (4 atoms): 13 s on one H200.", "ωB97M-V single point of the bulk crystal in our DFT code, with a search for lower electronic states (4 atoms): 16 s on one H200."]}